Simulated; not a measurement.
{"formula": "Ca3Ag5Al6", "space_group": "Pmmn", "property": "relaxed structure and formation energy", "method": {"name": "r²SCAN", "program": "dft", "known_error": "On alloys and other crystals with few anions or none in our tests, it missed measured formation enthalpies by 0.05 eV per atom and volumes by 1.5% on average. Its competing phases and elements may have used any of our builds. Put on one zero, their energies agreed within 0.13 meV per atom in nine of ten, but about one magnetic run in fifty ended in another state."}, "notes": ["A learned potential took the relaxation's first steps, and DFT finished it. No distortion of lower symmetry was looked for, except any that an order of spins or orbitals brings, so the crystal may be unstable against one.", "The hull is built from a list of measured and predicted phases of these elements, in the same method. Most of those were relaxed by a learned potential and then loosely by DFT, which in a few left the potential's cell as it was.", "In our tests the cohesive energies of 22 transition metals missed by 0.4 eV per atom on average, and a compound carries its elements' errors in proportion.", "The states at the Fermi level are averaged over about 0.1 eV.", "A label such as Ca1 counts that element's sites, in the structure's order.", "The formation energy is relative to fcc Ca, fcc Ag and fcc Al.", "Our list of phases has no other structure of this formula, so none was compared."], "values": {"formation_energy_eV_per_atom": -0.287, "energy_above_hull_meV_per_atom": 23, "cohesive_energy_eV_per_atom": 3.3, "band_gap_eV": 0.0, "states_at_fermi_level_per_eV_per_atom": 0.38, "unenhanced_sommerfeld_coefficient_mJ_per_K2_per_mol_of_atoms": 0.89, "density_g_per_cm3": 4.86, "volume_Å3_per_atom": 20.06, "magnetic_order": "none", "dimensions_of_bonding": 3, "is_polar": false, "nearest_neighbours_Å": {"Ag–Al": 2.66, "Ca–Ag": 3.07}, "neighbours": {"Ca1": "6 Ag (2 at 3.13 and 4 at 3.25 Å) and 10 Al at 3.30 to 3.70 Å", "Ca2": "6 Ag (2 at 3.07, 2 at 3.23 and 2 at 3.36 Å) and 8 Al at 3.16 to 3.33 Å", "Ag1": "6 Al (2 at 2.70, 2 at 2.80 and 2 at 3.16 Å), 2 Ag at 2.91 Å and 4 Ca at 3.36 Å", "Ag2": "5 Al (4 at 2.66 and 1 at 2.68 Å), 2 Ag at 2.91 and 2.96 Å and 3 Ca (1 at 3.13 and 2 at 3.23 Å)", "Ag3": "5 Al (3 at 2.66, 1 at 2.75 and 1 at 2.81 Å) and 4 Ca (2 at 3.07 and 2 at 3.25 Å)", "Al1": "6 Ag (4 at 2.66 and 2 at 3.16 Å), 2 Al at 2.78 Å and 4 Ca (2 at 3.16 and 2 at 3.70 Å)", "Al2": "4 Ag (2 at 2.66 and 2 at 2.80 Å), 4 Al at 2.93 Å and 4 Ca (2 at 3.29 and 2 at 3.58 Å)", "Al3": "4 Ag (2 at 2.66, 1 at 2.70 and 1 at 2.81 Å), 2 Al at 2.93 Å and 4 Ca (2 at 3.21, 1 at 3.23 and 1 at 3.30 Å)", "Al4": "4 Ag (2 at 2.66, 1 at 2.68 and 1 at 2.75 Å), 3 Al (1 at 2.78 and 2 at 3.22 Å) and 5 Ca (2 at 3.23, 1 at 3.33 and 2 at 3.59 Å)"}, "shortest_distances_of_other_pairs_Å": {"Ca–Ca": 3.99}, "lowest_mixture_of_other_formulas": [{"formula": "CaAg2Al3", "space_group": "P6/mmm", "share_of_atoms": 0.714, "formation_energy_eV_per_atom": -0.302, "structure_is_from": "Alexandria"}, {"formula": "Ca2Ag3Al", "space_group": "P6_3/mmc", "share_of_atoms": 0.214, "formation_energy_eV_per_atom": -0.317, "structure_is_from": "Alexandria"}, {"formula": "Ca2AgAl3", "space_group": "P6_3/mmc", "share_of_atoms": 0.071, "formation_energy_eV_per_atom": -0.367, "structure_is_from": "Alexandria"}], "energy_above_that_mixture_meV_per_atom": 23}, "structure": {"origin_choice": 2, "cell": {"a": 4.389, "b": 13.018, "c": 9.832}, "sites": [["Ca", "2a", 0.25, 0.25, 0.2388], ["Ca", "4e", 0.25, 0.5565, 0.258], ["Ag", "2a", 0.25, 0.25, 0.7038], ["Ag", "4e", 0.25, 0.1365, 0.9582], ["Ag", "4e", 0.25, 0.5899, 0.6412], ["Al", "2b", 0.25, 0.75, 0.0646], ["Al", "2b", 0.25, 0.75, 0.4731], ["Al", "4e", 0.25, 0.1018, 0.511], ["Al", "4e", 0.25, 0.567, 0.9195]], "relaxed_in": "r²SCAN", "before_relaxation": {"source": "a calculated one from the Alexandria database", "space_group": "Pmmn", "origin_choice": 2, "cell": {"a": 4.411, "b": 13.057, "c": 9.932}, "sites": [["Ca", "2a", 0.25, 0.25, 0.2416], ["Ca", "4e", 0.25, 0.5559, 0.2564], ["Ag", "2a", 0.25, 0.25, 0.7053], ["Ag", "4e", 0.25, 0.1351, 0.9605], ["Ag", "4e", 0.25, 0.5907, 0.6404], ["Al", "2b", 0.25, 0.75, 0.0652], ["Al", "2b", 0.25, 0.75, 0.4705], ["Al", "4e", 0.25, 0.1011, 0.5137], ["Al", "4e", 0.25, 0.569, 0.9165]]}}, "notes_on_the_results": {"notes": ["No lower state came from starting with parallel spins."]}, "run_times": {"relaxation_and_ground_state": ["The learned potential PET-MAD, first guess at the structure, which DFT may not use (28 atoms): 16 s on 4 vCPUs (AMD EPYC).", "r²SCAN single point (28 atoms, 20 k-points, spin-polarised): 74 s on 4 vCPUs (Intel Xeon).", "r²SCAN single point, 4 runs (28 atoms): from 5 s (60 k-points, light settings) to 11 s (162 k-points) on 16 vCPUs (AMD EPYC), summing to 35 s.", "r²SCAN relaxation, 2 runs (28 atoms): 42 s (72 k-points, 6 steps) and 54 s (162 k-points, 5 steps) on 16 vCPUs (Intel Xeon).", "r²SCAN single point with band energies (28 atoms, 84 k-points, bands at 102 k-points): 71 s on 16 vCPUs (Intel Xeon).", "Together these used 60 vCPU-minutes."]}}